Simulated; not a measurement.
{"formula": "Li2PbGeSe2S2", "space_group": "C2", "property": "electric field gradients and quadrupole couplings", "method": {"name": "r²SCAN", "program": "dft", "known_error": "In our tests on 74 crystals, 83 quadrupole couplings of various elements lay typically 10% from the measured ones, and within 25% four times in five, though small ones can be far off."}, "notes": ["The gradients are for atoms at rest. Vzz is the tensor's principal value of largest size. A coupling is the size of eQVzz/h, for the isotope's tabulated quadrupole moment Q (Stone, IAEA, INDC(NDS)-0833, 2021).", "Spin–orbit coupling is left out, which can move the gradients at and beside Pb. In our tests it moved some heavy elements' by next to nothing, and Bi's in Bi₂Se₃ by over half.", "We haven't compared a gradient at Pb with measurement, so the known error doesn't cover it.", "The remaining notes are on the crystal's structure and ground state.", "The gap in r²SCAN is typically 20 to 30% too narrow, by our tests.", "With spin–orbit coupling a gap in r²SCAN is usually too narrow, so it needn't be nearer the real one than the gap without."], "structure": {"cell": {"a": 10.445, "b": 6.706, "c": 6.662, "beta": 128.58}, "sites": [["Li", "4c", 0.2513, 0, 0.2687], ["Pb", "2a", 0, 0.4678, 0], ["Ge", "2b", 0, 0.0199, 0.5], ["Se", "4c", 0.166, 0.8117, 0.8612], ["S", "4c", 0.1523, 0.2091, 0.4482]], "relaxed_in": "r²SCAN", "starting_structure": "a calculated one from the Open Quantum Materials Database"}, "values": {"sites": {"Li": {"Vzz_1e21_V_per_m2": 0.168, "asymmetry": 0.05, "Vzz_axis": "at 74° to its shortest bond (to S)", "isotope": "7Li", "quadrupole_coupling_size_MHz": 0.163, "highest_NQR_line_MHz": 0.081}, "Pb": {"Vzz_1e21_V_per_m2": -4.24, "asymmetry": 0.52}, "Ge": {"Vzz_1e21_V_per_m2": 0.095, "asymmetry": 0.42, "isotope": "73Ge", "quadrupole_coupling_size_MHz": 0.448, "highest_NQR_line_MHz": 0.074}, "Se": {"Vzz_1e21_V_per_m2": 31.1, "asymmetry": 0.54}, "S": {"Vzz_1e21_V_per_m2": 13.3, "asymmetry": 0.45, "isotope": "33S", "quadrupole_coupling_size_MHz": 22.2, "highest_NQR_line_MHz": 11.5}}}, "ground_state": {"method": "r²SCAN", "program": "dft", "energy_above_hull_meV_per_atom": 13, "magnetic_order": "none"}, "notes_on_the_results": {"notes": ["Among the atoms of Li, Vzz lies along 2 different directions."]}, "run_times": {"this_property": ["r²SCAN single point with electric field gradients (8 atoms, 6×6×6 k-mesh): 29 s on 4 vCPUs (Intel Xeon)."]}}